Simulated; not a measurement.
{"formula": "Ag2CuF6", "space_group": "P2_1/c", "property": "effective masses", "method": {"name": "r²SCAN without spin–orbit coupling or phonons, as the bare bands' conductivity masses, averaged over each edge's carriers at 300 K", "program": "The DFT code and BoltzTraP2 26.3.1", "known_error": "Our tests don't cover masses that fail their checks, or that are from a gap under 0.1 eV."}, "notes": ["Carrier masses, by BoltzTraP2 on the DFT code's bands in r²SCAN without spin–orbit coupling, whose gap is 0.05 eV. They are averaged over the carriers in all of a band edge's valleys at 300 K, with one relaxation time. The figures in these notes are only a guide, and aren't given as values.", "The remaining notes are on the crystal's structure and ground state.", "r²SCAN can choose the wrong magnetic order, or give one to a crystal that really has none."], "caution": "Some of these results are doubtful; see the notes after them.", "structure": {"cell": {"a": 4.849, "b": 4.848, "c": 11.042, "beta": 109.87}, "sites": [["Ag", "4e", 0.3325, 0.0141, 0.3348], ["Cu", "2a", 0, 0, 0], ["F", "4e", 0.0706, 0.6859, 0.3617], ["F", "4e", 0.2589, 0.2167, 0.4921], ["F", "4e", 0.3548, 0.6761, 0.6616]], "relaxed_in": "r²SCAN", "starting_structure": "a calculated one from the Open Quantum Materials Database"}, "values": {"electron_mass_mₑ": null, "hole_mass_mₑ": null}, "ground_state": {"method": "r²SCAN", "program": "dft", "energy_above_hull_meV_per_atom": 19, "magnetic_order": "antiferromagnetic"}, "notes_on_the_results": {"notes": ["Electrons: 0.30 mₑ at 28° from the normal to the bc plane, 1.16 at 8° from [10−1] and 4.11 along b, with a harmonic mean of 0.68. Their density-of-states mass, with all bands and valleys, is 0.95 mₑ. At the edge's own wavevector, the next band of its spin lies 0.53 eV higher. Among the states within 0.1 eV of the edge, that vertical distance falls to about 0.32 eV.", "Holes: 0.54 mₑ at 28° from [101], 7.39 along b and 14.9 at 16° from [10−1], with a harmonic mean of 1.45. Their density-of-states mass, with all bands and valleys, is 3.62 mₑ. At the edge's own wavevector, the next band of its spin lies 0.29 eV lower. Among the states within 0.1 eV of the edge, that vertical distance falls to about 0.18 eV.", "The magnetic cell is twice as large as the crystal's primitive cell. That folds the bands, so the next band can be the same one, brought from another wavevector.", "With a gap under 0.1 eV the masses are unsure, since a slight error in the levels could close it, or change a light mass greatly.", "The remaining notes are on the crystal's structure and ground state.", "The crystal's relaxation began in space group P4_2/mnm with 18 atoms in the primitive cell, and didn't keep that symmetry.", "Against the structure on which the magnetic orders were first compared, the lowest one's relaxation strains the crystal by up to 6.4% and shifts atoms by up to 0.21 Å.", "Without a U, the gap in r²SCAN of a compound with moments on an open d shell can be several times too narrow."]}, "run_times": {"this_property": ["r²SCAN single point with band energies, 10 runs (36 atoms, 250 k-points, spin-polarised): from 82 s (bands at 180 k-points) to 5.5 min (bands at 160 k-points) on 16 vCPUs, summing to 24 min.", "BoltzTraP2, band interpolation and Boltzmann transport (36 atoms, 12 bands, 719 irreducible k-points): 34 s on 4 vCPUs (AMD EPYC).", "Together these used 6.5 vCPU-hours."]}}